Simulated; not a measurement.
{"formula": "La2ZnSnSe5", "space_group": "Cmc2_1", "property": "Bader charges", "method": {"name": "r²SCAN+rVV10, with Bader's analysis of the density", "program": "our DFT code", "known_error": "In our tests on over 100 crystals, our DFT code's and VASP's mean charges of an element differed by 0.01 e in the median, and by about 0.3 e at most, in perchlorates, where our DFT code's match a calculation with all the electrons."}, "notes": ["Sites are numbered by element in the order of the structure's list, and are given only where an element's atoms differ by 0.05 e or more.", "A Bader charge is not an oxidation state: in a salt it's usually smaller, and in an alloy it also counts how the atoms share the space.", "Our own script averages the atoms' charges, and gives any maximum of the density on a bond between two like atoms of a non-metal or metalloid to those atoms.", "The values leave out spin–orbit coupling."], "caution": "The crystal's structure or ground state is in some doubt; see the notes after the results.", "values": {"mean_charges_e": {"La": 1.85, "Zn": 0.78, "Sn": 0.95, "Se": -1.09}, "charges_of_unlike_sites_e": {"Se1": -0.96, "Se2": -1.09, "Se3": -1.07, "Se4": -1.19, "Se5": -1.12}, "mean_basin_volumes_Å3": {"La": 22.0, "Zn": 13.9, "Sn": 21.5, "Se": 30.3}}, "structure": {"cell": {"a": 4.163, "b": 18.092, "c": 12.266}, "sites": [["La", "4a", 0, 0.1104, 0], ["La", "4a", 0, 0.1268, 0.3777], ["Zn", "4a", 0, 0.4443, 0.2336], ["Sn", "4a", 0, 0.2043, 0.6716], ["Se", "4a", 0, 0.0423, 0.629], ["Se", "4a", 0, 0.2863, 0.006], ["Se", "4a", 0, 0.3199, 0.3409], ["Se", "4a", 0, 0.3634, 0.6847], ["Se", "4a", 0, 0.4948, 0.9107]], "relaxed_in": "r²SCAN+rVV10", "starting_structure": "a calculated one from the Alexandria database"}, "ground_state": {"method": "r²SCAN+rVV10", "program": "our DFT code", "energy_above_hull_meV_per_atom": 58, "magnetic_order": "none"}, "notes_on_the_results": {"notes": ["The remaining notes are on the crystal's structure and ground state.", "At its size, the gap in r²SCAN+rVV10 is typically 20 to 40% too narrow, by our tests, and can be under half the real one."]}, "run_times": {"this_property": ["Our DFT code, r²SCAN+rVV10 single point with Bader charges (18 atoms, 80 k-points): 37 s on 16 vCPUs (AMD EPYC)."]}}